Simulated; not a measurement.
{"subject": "Diffusion of one Sn adatom on Nb(110)", "series": ["Adatoms on Nb(110), in which the adatom changes", "Sn adatoms on metals' bcc (110) faces, in which the substrate's metal changes"], "substrate": "The cell has Nb₆₄ and one adatom, in 11.41 × 11.41 Å at 109°, and is 22.5 Å high. It was cut from the bcc crystal (a = 3.294 Å in r²SCAN+rVV10), with close-packed rows along x, and its lowest 32 atoms are held. The clean slab was relaxed in each semilocal method, also from one random shake, which found nothing lower by over 0.02 eV. No other reconstruction was tried, whatever the real face does.", "method": {"r²SCAN+rVV10": "Plane-wave PAW in the DFT code, with a cutoff of 450 eV (the middle of a smooth one), 3 × 3 k-points centred on Γ, Gaussian smearing of 0.15 eV extrapolated to zero, and a dipole correction. Sites and saddles were run without spin, unless a test of each found a lower magnetic state. Each site and saddle is converged to 0.03 eV/Å on DFT's own forces, and each saddle's DFT curvature along its path is negative or nearly zero, unless a doubt says otherwise. Forces had an SCF tolerance of 1e-6 eV an atom, which is looser than the default. Each energy had the default, and the program's search for lower electronic states.", "PBEsol": "Converged in the same way at its own lattice constant (-0.7%), with a cutoff of 420 eV. Its points began at r²SCAN+rVV10's, and it had no search of its own for other sites or paths.", "RPBE": "Converged in the same way at its own lattice constant (+1.1%), with a cutoff of 420 eV. Its points began at r²SCAN+rVV10's, and it had no search of its own for other sites or paths.", "search": "The learned potential PET-MAD-S v1.6.0 and then PET-OMAD-S v1.0.0, corrected to this case's 13 r²SCAN+rVV10 points, proposed the structures. From 6 unlike places it found 1 site and traced 2 paths between sites, and 2 exchanges with one surface atom, of which DFT followed the lowest if it came within about 0.6 eV of the hops. Every energy here is DFT's, but which sites a saddle joins, and the stability of each point in other directions, rest on that corrected potential. An exchange that DFT didn't follow can still end far below the adatom's lowest site.", "left_out": "The energies have no zero-point or thermal part, and no spin–orbit coupling. The cell is neutral, and the surface has no defects but those named."}, "known_errors": ["Against 87 measured barriers on flat faces, mostly of metals, r²SCAN+rVV10's median error is 26% (0.08 eV), more often too high than too low, which misses our mark of 20%. Between cases that share an adatom or a substrate and differ by over 0.1 eV, it has the right order in 169 of 186 pairs, with a mean error of 47% of the mean difference. The measurements have errors too, and those of different laboratories sometimes differ severalfold. On the 67 that all three have, the median errors are 25% in r²SCAN+rVV10, 26% in PBEsol and 19% in RPBE.", "Against 26 measured adsorption energies of metal atoms, nearly all on metals, r²SCAN+rVV10's median error is 26% (0.53 eV; always guessing the measured median gives 15%), and it binds too strongly in 21. That misses our mark of 10%.", "A harder search from other starts, begun on another potential, was made for 24 random cases of this sort. It changed none of 31 barriers by over 0.03 eV, and 2 more had a value in only one of the searches. Rearranged structures are only met by chance, and it met one over 0.1 eV below the usual search's lowest in 1 of those cases. In one its lowest site was 1.6 eV (20%) higher.", "In 15 random cases on flat metals, two more layers with a finer k-mesh and more vacuum changed barriers by a mean of 0.01 eV (2% of their mean size) and at most 0.03 eV, and adsorption energies by a mean of 0.04 eV (1% or less of their mean size) and at most 0.14 eV. In 1 case the larger cell gave no barrier. In one more the two cells' lowest sites were unlike structures, 2.8 eV apart.", "In 11 random cases on flat metals, a wider cell changed barriers by a mean of 0.01 eV (3% of their mean size) and at most 0.07 eV, and adsorption energies by a mean of 0.04 eV (1% of their mean size) and at most 0.11 eV. In one more the two cells' lowest sites were unlike structures, 1.1 eV apart."], "meanings": "An adsorption energy is from the clean slab and the free atom, and is negative where the atom binds. A barrier for hopping is the highest saddle on the lowest route that was found from the adatom's lowest site to a copy of it, less that site's energy. A structure counts as rearranged, and not as a site, if an atom of the slab has left its place, or if the adatom lies over 2 Å below where it would touch the slab from above (by covalent radii).", "energies_eV": {"barrier for hopping, in the easiest direction": {"r²SCAN+rVV10": 0.261, "PBEsol": 0.277, "RPBE": 0.231}, "adsorption energy": {"r²SCAN+rVV10": -4.212, "PBEsol": -4.279, "RPBE": -3.489}}, "agreement_between_methods": ["The barrier for hopping spans 0.046 eV among these 3 methods, or 18% of their mean size.", "The adsorption energy spans 0.790 eV among these 3 methods, or 20% of their mean size.", "They agree on the sign of each energy that more than one of them gives."], "rates_per_second": {"about": "At 25, 100, 250 and 400 °C, for crossing one copy of that saddle from the site that its barrier counts from, by transition-state theory with no tunnelling or recrossing. Every method takes r²SCAN+rVV10's prefactors, which treat the adatom alone, on a held slab, as a quantum harmonic oscillator. The prefactors haven't been checked against measurements, and an error of 0.1 eV in a barrier changes a rate 49-fold at 25 °C and 5.6-fold at 400 °C.", "hopping, in the easiest direction": {"prefactor": "1.5e12, 1.5e12, 1.5e12, 1.5e12 (from vibrations of 1.3, 2.5 and 3.7 THz at the site, and 2.2 and 3.7 THz across the saddle)", "r²SCAN+rVV10": "5.7e7, 4.4e8, 4.5e9, 1.6e10", "PBEsol": "3.0e7, 2.7e8, 3.1e9, 1.2e10", "RPBE": "1.8e8, 1.1e9, 8.7e9, 2.7e10", "fastest_over_slowest": "6, 4.2, 2.8, 2.2"}}, "routes_in_r²SCAN+rVV10": {"barrier for hopping, in the easiest direction": "Routes of this height span the whole plane. On the corrected potential one of them has 1 move, of 2.9 Å, and advances by (2.9, 0.0) Å."}, "sites_and_saddles_in_r²SCAN+rVV10": {"lowest site": {"place": "a long bridge (the lattice's own site)", "nearest_neighbours_A": "2 Nb at 2.80, 2 Nb at 3.17", "height_over_the_clean_slab's_outermost_atom_A": 2.18, "most_displaced_atom_of_the_slab": "Nb, by 0.08 Å", "adatom's_Bader_charge_e": -0.41, "adatom's_Hirshfeld_moment_muB": 0.0, "change_in_the_work_function_eV": 0.06, "atoms_around_the_adatom_A": "Sn 0.00 0.00 0.00; Nb -1.00 -1.41 -2.21; Nb 0.99 1.41 -2.21; Nb 1.91 -1.35 -2.13; Nb -1.91 1.35 -2.13; Nb 0.00 0.00 -4.38"}, "saddle of the hop": {"energy_over_the_lowest_site_eV": 0.261, "place": "a short bridge", "nearest_neighbours_A": "2 Nb at 2.81", "height_over_the_clean_slab's_outermost_atom_A": 2.26, "most_displaced_atom_of_the_slab": "Nb, by 0.16 Å", "adatom's_Bader_charge_e": -0.37, "adatom's_Hirshfeld_moment_muB": 0.0, "change_in_the_work_function_eV": 0.05, "adatom's_rough_share_of_the_motion_along_the_path": 0.96, "atoms_around_the_adatom_A": "Sn 0.00 0.00 0.00; Nb -1.57 0.02 -2.33; Nb 1.57 -0.02 -2.33; Nb -0.46 -2.61 -2.17; Nb 0.46 2.61 -2.17; Nb -2.41 2.71 -2.23; Nb 2.41 -2.71 -2.23"}}, "clean_surface": {"work_function_eV": {"r²SCAN+rVV10": 4.67, "PBEsol": 4.6, "RPBE": 4.35}, "top_layer's_d_band_centre_from_the_Fermi_level_eV": {"r²SCAN+rVV10": {"Nb": 0.98}}}, "free_atom": {"moment_muB": {"r²SCAN+rVV10": 2.0, "PBEsol": 2.0, "RPBE": 2.0}, "has_fractional_occupations_in": ["PBEsol"]}, "run_times": ["r²SCAN+rVV10 relaxation of a bulk metal in the DFT code (1 atoms): 10 s on 8 vCPUs (AMD EPYC).", "r²SCAN+rVV10 relaxation of a clean slab (64 atoms): 424 s on 16 vCPUs (AMD EPYC).", "search for sites and paths on the learned potential PET-MAD-S v1.6.0 (65 atoms): 141 s on 8 vCPUs (AMD EPYC).", "r²SCAN+rVV10 single points that steer the search in the DFT code, 3 runs (65 atoms): 10 to 16 s each on one H100.", "search for sites and paths on the learned potential PET-OMAD-S v1.0.0, corrected to the DFT points so far, 3 runs (65 atoms): 119 to 185 s each on 8 vCPUs (AMD EPYC, Intel Xeon).", "r²SCAN+rVV10 points that settle a minimum, and its search for lower states, in the DFT code (65 atoms): 48 s on one H100.", "r²SCAN+rVV10 points that settle a saddle, and its search for lower states, in the DFT code (65 atoms): 55 s on one H100.", "r²SCAN+rVV10 single point of a clean slab, with the search for lower states, in the DFT code (64 atoms): 1,320 s on 16 vCPUs (Intel Xeon).", "r²SCAN+rVV10 states of a free atom in the DFT code (1 atoms): 148 s on 8 vCPUs (AMD EPYC).", "r²SCAN+rVV10 single points for the adatom's vibrations in the DFT code, 2 runs (65 atoms): 19 to 20 s each on one H100.", "PBEsol relaxation of a bulk metal in the DFT code (1 atoms): 8 s on 8 vCPUs (AMD EPYC).", "PBEsol relaxation of a clean slab, 2 runs (64 atoms): 22 to 318 s each on 16 vCPUs (AMD EPYC).", "PBEsol single point of a clean slab, with the search for lower states, in the DFT code (64 atoms): 333 s on 16 vCPUs (AMD EPYC).", "PBEsol states of a free atom in the DFT code (1 atoms): 70 s on 8 vCPUs (AMD EPYC).", "PBEsol points that settle a minimum, and its search for lower states, in the DFT code (65 atoms): 28 s on one H100.", "PBEsol points that settle a saddle, and its search for lower states, in the DFT code (65 atoms): 33 s on one H100.", "RPBE relaxation of a bulk metal in the DFT code (1 atoms): 8 s on 8 vCPUs (AMD EPYC).", "RPBE relaxation of a clean slab, 2 runs (64 atoms): 37 to 348 s each on 16 vCPUs (AMD EPYC).", "RPBE single point of a clean slab, with the search for lower states, in the DFT code (64 atoms): 356 s on 16 vCPUs (AMD EPYC).", "RPBE states of a free atom in the DFT code (1 atoms): 39 s on 8 vCPUs (AMD EPYC).", "RPBE points that settle a minimum, and its search for lower states, in the DFT code (65 atoms): 31 s on one H100.", "RPBE points that settle a saddle, and its search for lower states, in the DFT code (65 atoms): 35 s on one H100."]}